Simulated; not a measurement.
{"material": "amorphous SiO₂/largely crystalline HfO₂ with an oxide layer of 75% Y and 25% Rb", "family": "dipole layers between amorphous silica and largely crystalline hafnia", "design": {"dopant": "Y", "codopant": "Rb", "share": 25}, "added_cations_1e14_per_cm2": {"Rb": 1.81, "Y": 5.44}, "method": "Learned potentials made this structure. NEP89 quenched the two films, and PET-MAD relaxed them, and then, with every mass set to 25 u, melted the middle of the stack at 5000 K, held it at 3200 K for 4.5 ps, cooled it to 1400 K in 9 ps and then to 100 K, and relaxed it. r²SCAN at 500 eV (PAW, Γ point, dipole correction) then relaxed it for up to 12 steps, towards 0.12 eV/Å. Atoms tagged 0 stayed where the potentials put them, and those tagged 2 moved as one body. The undoped stacks' and crystalline oxides' values were calculated beforehand in the DFT code, with the same PAW files. A threshold shift is the vacuum step of a blank, which is the same stack with a layer of HfO₂, less this stack's.", "check_against_measurements": "This method missed its check: for six elements, differences between mean shifts were 0.32 V off, where 0.25 was allowed and predicting no change gives 0.44. That supports a large change's direction, and not its size. The other quantities are unchecked. No measured shift was compared for Rb. Measured with Y alone, in other stacks: −0.14 V for 0.1 nm of its oxide, and −0.22 V for 0.7 nm (Zheng et al., IEEE Transactions on Electron Devices, 2022).", "limits": "There is no silicon channel, gate metal or fixed charge, and the layer was put at the interface by hand. The potentials have no explicit long-range electrostatics. PET-MAD's energies favour large dipoles more than r²SCAN's do, so it probably exaggerates differences between layers. The slab's free faces can set its gap. The melt's height is fixed by an assumed volume for each oxide, which the added thickness mostly repeats.", "note": "This is one small glass. Its step scatters from glass to glass by 0.6 to 1.2 V, depending on the layer, so only the mean of many is a prediction. A state's shares are as the DFT code divides it among the atoms, and another division would give other shares.", "zero_of_the_shifts": "The blank only adds HfO₂ to HfO₂, which should shift nothing, yet its vacuum step lies 0.26 ± 0.05 V from that of the stack with no layer, for an unknown cause. So the zero of these shifts is unsure by about that much, and those from the blank were mostly more negative than the measured ones.", "threshold_shift_of_all_cells_V": {"mean": -1.014, "standard_error": 0.09, "cells": 125, "mean_from_the_stack_with_no_layer": -0.749}, "r2SCAN": {"vacuum_step_hafnia_less_silica_eV": -0.775, "slab_gap_eV": 3.788, "highest_filled_state_shares": {"O": 0.94, "Si": 0.0, "Hf": 0.02, "Rb": 0.0, "Y": 0.04}, "lowest_empty_state_shares": {"O": 0.46, "Si": 0.02, "Hf": 0.44, "Rb": 0.03, "Y": 0.05}, "threshold_shift_V": -0.454, "largest_force_left_eV_per_angstrom": 0.272, "dopants": {"Rb": {"effective_coordination_number": 4.61, "oxygen_bond_angstrom": 2.89, "share_of_its_oxygens_on_Si": 0.5, "share_of_its_oxygens_on_Hf": 0.6}, "Y": {"effective_coordination_number": 5.11, "oxygen_bond_angstrom": 2.25, "share_of_its_oxygens_on_Si": 0.32, "share_of_its_oxygens_on_Hf": 0.59}}, "Si_O_Si_bridges": 43, "oxygens_on_one_Si": 9, "O_O_bonds": 0}, "structure_from_the_learned_potentials": {"cell_angstrom": [10.5, 10.5, 29.0], "elements": "O Si O O Si Si O O O O O Si O Si O Si O O Si O O O O Si Si O Si O Si O Si O O O Si Si O O Si O O O Si O Si O Si Si Si O O O Si Si O O O Si O O O O O O O Si O O O O O O O O O Hf Hf O O O O O O O O Hf O O O O O O O Hf O O O O O O Hf Hf O O O O Hf O Hf Hf O O O Hf Hf O O O O Hf O O O Hf O Hf O O O Hf Hf Hf O Hf O Hf O Hf Hf Hf Hf O O Hf O Rb O O Y O O O O Y O Y Y Rb O Y O Y", "tags": "100000110010011000101101101111001010101110010001001100001110001000001010212211122222122112221212211112211111122111121221112122222222221111221111111111111111111111", "positions_angstrom": [[8.408, 9.468, 9.492], [5.124, 1.172, 6.091], [5.323, 3.706, 8.429], [8.865, 1.651, 5.794], [7.66, 2.62, 6.313], [10.136, 1.412, 6.764], [2.52, 3.311, 17.081], [1.982, 7.921, 16.196], [8.237, 4.099, 6.06], [4.528, 6.225, 8.435], [5.332, 1.097, 12.682], [8.641, 9.618, 7.921], [7.549, 8.554, 5.069], [3.681, 3.608, 15.965], [9.988, 3.427, 12.963], [0.167, 6.698, 8.455], [8.772, 8.165, 7.219], [3.753, 8.69, 8.896], [3.123, 10.138, 9.314], [9.89, 0.076, 7.642], [8.926, 3.42, 10.315], [4.486, 4.981, 16.347], [0.75, 8.021, 7.659], [9.618, 7.218, 11.396], [5.532, 0.715, 11.152], [2.434, 0.303, 7.955], [7.275, 8.762, 10.415], [8.076, 7.796, 11.428], [2.285, 3.857, 10.982], [3.226, 4.275, 9.765], [5.025, 7.752, 8.48], [9.002, 6.321, 5.25], [6.24, 1.862, 10.178], [10.246, 2.674, 7.793], [1.288, 0.976, 11.172], [6.013, 2.256, 8.626], [1.943, 10.161, 10.442], [3.163, 4.462, 7.032], [10.164, 2.81, 9.434], [2.472, 4.888, 12.207], [6.486, 9.881, 11.227], [3.552, 1.296, 5.711], [1.809, 5.321, 6.729], [4.282, 0.378, 10.155], [9.44, 5.14, 6.279], [1.423, 5.681, 8.282], [2.34, 0.419, 6.345], [2.53, 5.485, 13.757], [8.935, 7.883, 5.61], [7.305, 10.165, 7.196], [0.609, 0.66, 12.552], [9.338, 5.655, 11.812], [4.047, 4.688, 8.424], [1.264, 8.144, 6.11], [5.156, 1.198, 7.729], [0.493, 4.634, 6.009], [6.236, 7.886, 9.537], [9.768, 4.144, 11.574], [0.198, 1.452, 10.035], [9.471, 5.82, 7.756], [0.996, 1.225, 5.939], [10.416, 8.448, 5.206], [0.091, 8.034, 12.29], [2.024, 6.709, 5.863], [6.22, 2.295, 5.601], [6.49, 9.203, 6.148], [7.465, 2.416, 7.917], [5.609, 8.139, 7.004], [10.216, 7.123, 9.894], [2.268, 9.375, 5.822], [0.658, 4.014, 10.439], [5.518, 10.246, 5.414], [4.407, 4.99, 23.881], [2.984, 4.828, 19.796], [6.892, 10.239, 22.113], [8.367, 3.24, 23.5], [9.442, 6.889, 19.741], [5.533, 8.393, 20.254], [2.867, 6.763, 18.131], [1.642, 3.236, 22.114], [4.41, 8.488, 23.877], [6.889, 3.241, 22.117], [9.614, 3.248, 21.913], [4.41, 1.489, 23.878], [3.052, 8.482, 20.014], [5.777, 4.99, 22.408], [4.367, 10.242, 21.92], [5.019, 8.615, 15.729], [7.797, 3.556, 18.751], [1.642, 6.736, 22.116], [1.967, 1.484, 23.928], [9.662, 1.492, 23.866], [0.261, 1.412, 20.324], [0.528, 4.987, 22.399], [3.12, 1.604, 19.577], [7.221, 8.491, 23.928], [1.966, 4.984, 23.929], [0.412, 1.35, 15.853], [0.231, 4.993, 16.296], [5.59, 1.544, 20.287], [3.946, 7.102, 16.185], [0.532, 8.486, 22.397], [4.363, 6.742, 21.922], [5.511, 5.052, 20.24], [0.176, 10.042, 18.1], [2.651, 4.055, 14.635], [6.731, 1.663, 18.274], [4.411, 2.258, 15.511], [6.78, 8.369, 18.478], [0.532, 1.486, 22.396], [7.222, 1.489, 23.927], [5.776, 10.272, 18.39], [8.314, 8.683, 19.834], [9.658, 10.208, 19.859], [4.266, 3.257, 19.838], [1.967, 8.488, 23.928], [2.93, 10.046, 18.029], [6.891, 6.739, 22.118], [1.644, 10.237, 22.111], [0.298, 6.96, 15.848], [7.908, 8.852, 17.013], [5.378, 6.868, 17.988], [9.66, 4.992, 23.873], [9.442, 3.036, 19.754], [9.662, 8.488, 23.869], [8.368, 6.738, 23.501], [4.362, 3.245, 21.922], [9.615, 6.74, 21.912], [7.22, 4.989, 23.931], [3.112, 3.235, 23.507], [8.368, 10.238, 23.498], [5.779, 1.489, 22.406], [9.618, 10.24, 21.912], [3.114, 10.236, 23.504], [0.384, 8.457, 20.23], [6.561, 5.001, 17.806], [3.005, 9.909, 13.942], [4.18, 6.659, 19.782], [3.114, 6.736, 23.507], [5.78, 8.49, 22.406], [4.213, 10.287, 19.712], [7.79, 6.41, 18.799], [10.345, 5.017, 20.103], [1.744, 8.482, 18.475], [3.715, 6.451, 14.215], [7.275, 7.387, 14.477], [0.146, 7.023, 18.048], [8.385, 1.156, 19.35], [1.617, 1.383, 17.868], [1.117, 6.178, 14.133], [2.335, 2.277, 11.306], [9.962, 8.648, 15.127], [7.523, 1.312, 16.518], [0.496, 3.296, 14.991], [0.202, 3.027, 18.308], [4.666, 0.175, 14.678], [1.329, 4.907, 18.28], [6.866, 3.172, 14.284], [5.359, 3.192, 18.119], [9.22, 10.406, 16.355], [7.368, 5.134, 16.148], [1.041, 9.385, 13.644]]}, "structure_after_r2SCAN": {"cell_angstrom": [10.5, 10.5, 29.0], "elements": "O Si O O Si Si O O O O O Si O Si O Si O O Si O O O O Si Si O Si O Si O Si O O O Si Si O O Si O O O Si O Si O Si Si Si O O O Si Si O O O Si O O O O O O O Si O O O O O O O O O Hf Hf O O O O O O O O Hf O O O O O O O Hf O O O O O O Hf Hf O O O O Hf O Hf Hf O O O Hf Hf O O O O Hf O O O Hf O Hf O O O Hf Hf Hf O Hf O Hf O Hf Hf Hf Hf O O Hf O Rb O O Y O O O O Y O Y Y Rb O Y O Y", "tags": "100000110010011000101101101111001010101110010001001100001110001000001010212211122222122112221212211112211111122111121221112122222222221111221111111111111111111111", "positions_angstrom": [[8.408, 9.469, 9.487], [5.124, 1.172, 6.091], [5.323, 3.706, 8.429], [8.865, 1.651, 5.794], [7.66, 2.62, 6.313], [10.136, 1.412, 6.764], [1.84, 2.583, 16.466], [1.378, 7.496, 15.852], [8.237, 4.099, 6.06], [4.528, 6.225, 8.435], [5.142, 0.89, 12.638], [8.641, 9.618, 7.921], [7.549, 8.554, 5.069], [3.142, 3.088, 15.584], [9.689, 3.26, 12.711], [0.167, 6.698, 8.455], [8.772, 8.165, 7.219], [3.753, 8.69, 8.896], [3.041, 10.098, 9.312], [9.89, 0.076, 7.642], [8.767, 3.481, 10.148], [3.773, 4.458, 16.176], [0.75, 8.021, 7.659], [9.632, 7.258, 11.393], [5.436, 0.638, 11.108], [2.434, 0.303, 7.955], [7.277, 8.74, 10.39], [8.073, 7.798, 11.418], [2.154, 3.736, 10.778], [3.167, 4.154, 9.644], [5.025, 7.752, 8.48], [9.002, 6.321, 5.25], [6.172, 1.823, 10.183], [10.246, 2.674, 7.793], [1.152, 0.9, 11.146], [6.013, 2.256, 8.626], [1.809, 10.11, 10.381], [3.163, 4.462, 7.032], [10.031, 2.746, 9.413], [2.342, 4.805, 11.927], [6.442, 9.85, 11.157], [3.552, 1.296, 5.711], [1.809, 5.321, 6.729], [4.184, 0.362, 10.128], [9.44, 5.14, 6.279], [1.423, 5.681, 8.282], [2.34, 0.419, 6.345], [2.221, 5.153, 13.504], [8.935, 7.883, 5.61], [7.305, 10.165, 7.196], [0.666, 0.715, 12.639], [9.331, 5.67, 11.755], [4.047, 4.688, 8.424], [1.264, 8.144, 6.11], [5.156, 1.198, 7.729], [0.493, 4.634, 6.009], [6.25, 7.847, 9.518], [9.598, 4.148, 11.427], [-0.056, 1.381, 10.114], [9.471, 5.82, 7.756], [0.996, 1.225, 5.939], [10.416, 8.448, 5.206], [0.109, 8.126, 12.229], [2.024, 6.709, 5.863], [6.22, 2.295, 5.601], [6.49, 9.203, 6.148], [7.465, 2.416, 7.917], [5.609, 8.139, 7.004], [10.203, 7.139, 9.879], [2.268, 9.375, 5.822], [0.526, 3.922, 10.288], [5.518, 10.246, 5.414], [3.695, 4.324, 23.404], [2.26, 4.14, 19.295], [6.179, 9.573, 21.637], [7.654, 2.574, 23.024], [8.703, 6.244, 19.24], [4.831, 7.778, 19.778], [2.13, 6.134, 17.724], [0.929, 2.57, 21.638], [3.697, 7.822, 23.401], [6.176, 2.575, 21.641], [8.902, 2.582, 21.436], [3.697, 0.823, 23.402], [2.332, 7.815, 19.627], [5.064, 4.324, 21.931], [3.654, 9.576, 21.444], [4.72, 8.022, 15.852], [7.083, 2.859, 18.295], [0.929, 6.07, 21.64], [1.255, 0.818, 23.452], [8.949, 0.826, 23.39], [-0.475, 0.771, 19.832], [-0.184, 4.321, 21.923], [2.422, 0.949, 19.17], [6.509, 7.825, 23.452], [1.254, 4.318, 23.453], [-0.123, 0.515, 15.356], [-0.264, 4.396, 15.681], [4.936, 0.89, 19.81], [3.369, 6.649, 15.966], [-0.181, 7.82, 21.921], [3.651, 6.076, 21.446], [4.792, 4.376, 19.783], [-0.462, 9.39, 17.672], [2.266, 3.637, 14.206], [6.015, 1.013, 17.81], [4.053, 1.878, 15.127], [6.012, 7.761, 17.899], [-0.181, 0.82, 21.92], [6.51, 0.823, 23.451], [5.094, 9.66, 17.956], [7.579, 8.049, 19.318], [8.93, 9.523, 19.384], [3.557, 2.6, 19.393], [1.255, 7.822, 23.452], [2.275, 9.387, 17.653], [6.178, 6.073, 21.642], [0.932, 9.571, 21.635], [-0.246, 6.436, 15.374], [7.395, 8.129, 16.614], [4.645, 6.198, 17.682], [8.948, 4.326, 23.397], [8.786, 2.398, 19.228], [8.949, 7.822, 23.392], [7.655, 6.072, 23.025], [3.649, 2.579, 21.446], [8.902, 6.075, 21.436], [6.507, 4.323, 23.454], [2.4, 2.57, 23.03], [7.655, 9.572, 23.022], [5.066, 0.823, 21.93], [8.905, 9.574, 21.436], [2.402, 9.57, 23.028], [-0.35, 7.801, 19.771], [5.808, 4.362, 17.428], [2.79, 9.537, 14.17], [3.434, 5.993, 19.364], [2.401, 6.07, 23.03], [5.067, 7.824, 21.93], [3.538, 9.602, 19.288], [7.049, 5.757, 18.367], [9.623, 4.347, 19.569], [1.03, 7.852, 18.08], [3.43, 6.058, 14.029], [6.615, 6.777, 14.09], [-0.548, 6.368, 17.566], [7.814, 0.437, 18.527], [0.952, 0.709, 17.496], [0.811, 5.847, 13.77], [2.216, 2.175, 11.102], [9.367, 8.105, 14.758], [6.584, 0.521, 15.948], [0.236, 2.547, 14.535], [-0.493, 2.383, 17.74], [4.572, -0.157, 14.635], [0.631, 4.276, 17.736], [6.665, 2.799, 13.863], [4.636, 2.521, 17.684], [8.497, 9.781, 16.0], [6.596, 4.585, 15.773], [0.769, 9.347, 13.894]]}, "run_times": ["melt and quench of 2 cells with the learned potential PET-MAD, 64 runs (162 atoms): 2,376 to 4,956 s each on 4 vCPUs (AMD EPYC, Intel Xeon).", "r²SCAN relaxation, 126 runs (162 atoms): 130 to 880 s each on 16 vCPUs (AMD EPYC, Intel Xeon).", "HSE06 single point, 4 runs (162 atoms): 788 to 1,684 s each on 16 vCPUs (Intel Xeon)."]}